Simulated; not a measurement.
{"formula": "Mg2RuH6", "space_group": "Fm-3m", "property": "electric field gradients and quadrupole couplings", "method": {"name": "r²SCAN", "program": "dft", "known_error": "In our tests on 74 crystals, 83 quadrupole couplings of various elements lay typically 10% from the measured ones, and within 25% four times in five, though small ones can be far off."}, "notes": ["The gradients are for atoms at rest. Vzz is the tensor's principal value of largest size. A coupling is the size of eQVzz/h, for the isotope's tabulated quadrupole moment Q (Stone, IAEA, INDC(NDS)-0833, 2021).", "Our tests had no ²H.", "The remaining notes are on the crystal's structure and ground state.", "The gap in r²SCAN is typically 20 to 30% too narrow, by our tests."], "structure": {"cell": {"a": 6.605}, "sites": [["Mg", "8c", 0.25, 0.25, 0.25], ["Ru", "4a", 0, 0, 0], ["H", "24e", 0.2526, 0, 0]], "relaxed_in": "r²SCAN", "starting_structure": "a calculated one from the Materials Project"}, "values": {"sites": {"Mg": {"Vzz_1e21_V_per_m2": 0.0}, "Ru": {"Vzz_1e21_V_per_m2": 0.0}, "H": {"Vzz_1e21_V_per_m2": 1.01, "asymmetry": 0.0, "Vzz_axis": "along ⟨100⟩ (towards a neighbouring Ru)", "isotope": "2H", "quadrupole_coupling_size_MHz": 0.07, "highest_NQR_line_MHz": 0.052}}}, "ground_state": {"method": "r²SCAN", "program": "dft", "energy_above_hull_meV_per_atom": 0, "magnetic_order": "none"}, "notes_on_the_results": {"notes": ["Among the atoms of H, Vzz lies along 3 different directions."]}, "run_times": {"this_property": ["r²SCAN single point with electric field gradients (9 atoms, 8×8×8 k-mesh): 4 s on 4 vCPUs (AMD EPYC)."]}}